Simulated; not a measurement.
{"formula": "Cs2MnAuCl6", "space_group": "I4/mmm", "property": "effective masses", "method": {"name": "r²SCAN+U+rVV10 without spin–orbit coupling or phonons, as the bare bands' conductivity masses, averaged over each edge's carriers at 300 K", "program": "The DFT code and BoltzTraP2 26.3.1", "known_error": "We have no test on magnets, whose masses depend strongly on the functional and the U."}, "notes": ["A carrier's mass is the harmonic mean over directions.", "The distance to the next band is the least at one k-point, among the states within 0.1 eV of the edge.", "A density-of-states mass is that of one band with both spins which would hold as many carriers.", "Spin–orbit coupling on its heavy atoms can change the masses markedly.", "The moments are held in their order, which a real crystal may have lost at 300 K. Another order, even of nearly the same energy, can halve or double a heavy mass.", "These masses can depend strongly on the U, and with the same U two codes differed by a quarter in one of our tests. Real carriers in such a crystal may hop as small polarons, which are left out.", "Coordinates of k are in the reciprocal axes of the conventional cell.", "The remaining notes are on the crystal's structure and ground state.", "r²SCAN+U+rVV10 can choose the wrong magnetic order, or give one to a crystal that really has none."], "caution": "Some of these results are doubtful; see the notes after them.", "structure": {"cell": {"a": 7.108, "c": 10.855}, "sites": [["Cs", "4d", 0, 0.5, 0.25], ["Mn", "2a", 0, 0, 0], ["Au", "2b", 0, 0, 0.5], ["Cl", "4e", 0, 0, 0.2179], ["Cl", "8h", 0.2554, 0.2554, 0]], "relaxed_in": "r²SCAN+U+rVV10 (U = 1.7 eV on Mn)", "starting_structure": "a calculated one from the Alexandria database"}, "values": {"electron_mass_mₑ": 0.56, "electron_masses_by_direction_mₑ": {"in the ab plane": 0.37, "along c": 36}, "electron_density_of_states_mass_mₑ": 1.9, "effective_density_of_conduction_states_at_300_K_per_cm3": 6.7e+19, "conduction_bottom_at": "near k = (0.5, 0, 0)", "distance_to_the_next_conduction_band_of_its_spin_eV": 2.9, "distance_to_the_conduction_bottom_of_the_other_spin_eV": 2.02, "hole_mass_mₑ": 0.6, "hole_masses_by_direction_mₑ": {"in the ab plane": 0.78, "along c": 0.41}, "hole_density_of_states_mass_mₑ": 1.1, "effective_density_of_valence_states_at_300_K_per_cm3": 2.7e+19, "valence_top_at": "near k = (0.27, 0, 0)", "distance_to_the_next_valence_band_of_its_spin_eV": 1.19, "distance_to_the_valence_top_of_the_other_spin_eV": 0.12}, "ground_state": {"method": "r²SCAN+U+rVV10", "program": "dft", "energy_above_hull_meV_per_atom": 50, "magnetic_order": "ferrimagnetic"}, "notes_on_the_results": {"notes": ["The gap of these bands, 0.53 eV, is well under HSE06's, 1.14, but HSE06 can overstate the gaps of such compounds, so either may be the nearer.", "The real crystal may be a metal, without these band edges.", "The remaining notes are on the crystal's structure and ground state.", "The crystal's relaxation moved far from the starting structure.", "The crystal has moments on Au, which has no U, and in our tests on such compounds the gap in r²SCAN+U+rVV10 was typically a third of HSE06's."]}, "run_times": {"this_property": ["r²SCAN+U+rVV10 single point with band energies, 6 runs (10 atoms, 144 k-points, spin-polarised): from 17 s (bands at 27 k-points) to 1.7 min (bands at 320 k-points) on 16 vCPUs (Intel Xeon), summing to 4.2 min.", "r²SCAN+U+rVV10 single point with band energies (10 atoms, 144 k-points, bands at 1 k-point, spin-polarised): 22 s on 4 vCPUs (Intel Xeon).", "BoltzTraP2, band interpolation and Boltzmann transport (10 atoms, 3 bands, 665 irreducible k-points): 12 s on 4 vCPUs (Intel Xeon).", "Together these used 70 vCPU-minutes."]}}